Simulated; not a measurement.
{"formula": "Ba5Ge2Sb", "space_group": "I4/mcm", "property": "magnetic moments under pressure", "method": {"name": "r²SCAN, from cells of slightly less and more volume with the shape and atoms relaxed, at 0 K", "program": "dft", "known_error": "In our tests of r²SCAN on three strongly magnetic metals, the net moment's fall with pressure was within 12% of the measured one in two of them, but three times too small in YFe₂, and in 29 crystals whose d ln m/d ln V was 1 or more, another meta-GGA found no magnetic order in half, and typically differed by a factor of two in the rest."}, "notes": ["The values leave out spin–orbit coupling.", "The remaining notes are on the crystal's structure and ground state.", "r²SCAN can give a metal moments that are too large, or that the real one lacks, and can choose the wrong order."], "caution": "The crystal's structure or ground state is in some doubt; see the notes after the results.", "structure": {"cell": {"a": 8.819, "c": 16.217}, "sites": [["Ba", "4c", 0, 0, 0], ["Ba", "16l", 0.1728, 0.6728, 0.1408], ["Ge", "8h", 0.3912, 0.8912, 0], ["Sb", "4a", 0, 0, 0.25]], "relaxed_in": "r²SCAN", "starting_structure": "a calculated one from the Alexandria database"}, "values": {"log_moment_slope_with_log_volume": -0.07, "hydrostatic_bulk_modulus_GPa": 27.3}, "ground_state": {"method": "r²SCAN", "program": "dft", "energy_above_hull_meV_per_atom": 8, "magnetic_order": "ferromagnetic", "kind_of_order_is_decided_in_this_method": false}, "notes_on_the_results": {"notes": ["With 2% less and more volume (steps of 0.02 in ln V), and the shape and atoms relaxed, in the same magnetic order, the pressure changes by +0.57 and −0.52 GPa, which is a bulk modulus of 27.3 GPa. Each 1% of volume changes a by 0.26% and c by 0.48%.", "The integral of the spin density's size, which is 0.13 μB per atom, changes by +0.13% when squeezed and by −0.16% when stretched, so d ln m/d ln V is −0.07. The net moment changes by −0.001 and +0.001 μB per formula unit.", "The remaining notes are on the crystal's structure and ground state.", "The magnetic order is undecided, since a rougher run with opposed spins, which are slight within the atomic spheres, ended near or below parallel spins and wasn't followed up."]}, "run_times": {"this_property": ["r²SCAN relaxation in a fixed cell, 5 runs (16 atoms, 75 k-points, spin-polarised): from 22 s (2 steps) to 34 s (3 steps) on 16 vCPUs, summing to 2.3 min."]}}